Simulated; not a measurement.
{"formula": "W3O7(PO4)", "space_group": "P2_12_12_1", "property": "band gap", "method": {"name": "HSE06, without phonons or spin–orbit coupling", "program": "dft", "known_error": "In our tests HSE06 left no gap in two magnets that are measured to have one of about 1 eV or more."}, "notes": ["The calculation keeps the crystal's symmetry, so it could miss a gap that needs orbitals or charges to order, or atoms to pair.", "Spin–orbit coupling, which is left out, can open a gap in a partly filled 4d or 5d shell.", "The remaining notes are on the crystal's structure and ground state.", "r²SCAN+U can choose the wrong magnetic order, or give one to a crystal that really has none."], "caution": "Some of these results are doubtful; see the notes after them.", "structure": {"cell": {"a": 5.309, "b": 6.587, "c": 23.634}, "sites": [["W", "4a", 0.241, 0.2408, 0.0965], ["W", "4a", 0.244, 0.5845, 0.9692], ["W", "4a", 0.2441, 0.9228, 0.8405], ["P", "4a", 0.2333, 0.8825, 0.204], ["O", "4a", 0.0225, 0.1065, 0.8698], ["O", "4a", 0.0181, 0.4304, 0.1379], ["O", "4a", 0.0226, 0.2788, 0.3021], ["O", "4a", 0.0245, 0.771, 0.0038], ["O", "4a", 0.0377, 0.6019, 0.4296], ["O", "4a", 0.0376, 0.9379, 0.5627], ["O", "4a", 0.0519, 0.2605, 0.6885], ["O", "4a", 0.2335, 0.0561, 0.7659], ["O", "4a", 0.2429, 0.0736, 0.1672], ["O", "4a", 0.2422, 0.4141, 0.0347], ["O", "4a", 0.2541, 0.2419, 0.4022]], "relaxed_in": "r²SCAN+U (U = 3 eV on W)", "starting_structure": "a measured one from the Crystallography Open Database"}, "values": {"band_gap_eV": 0.0}, "ground_state": {"method": "r²SCAN+U", "program": "dft", "energy_above_hull_meV_per_atom": 0, "band_gap_eV": 0.0, "band_gap_with_spin_orbit_eV": 0.0, "magnetic_order": "ferromagnetic", "kind_of_order_is_decided_in_this_method": false}, "notes_on_the_results": {"notes": ["Those differ slightly, which adds to the error of any difference between the runs, and can by itself fail a check.", "It isn't counted as a half-metal in HSE06: the minority spin has a gap of 2.47 eV, but the Fermi level lies at or beyond its upper edge.", "HSE06's state is the lower of two that were found with the d or f orbitals filled differently, by 1 meV per atom.", "The moments change markedly in HSE06: one on W is 0.07 μB, against 0.27 μB in r²SCAN+U.", "HSE06's run for the gap ends with other moments than the ground state's: the net moment per formula unit goes from 0.84 to 0.25 μB.", "The remaining notes are on the crystal's structure and ground state.", "The magnetic order is undecided, since the lowest states are too close to rank with confidence.", "The ground state's Fermi level lies about 0.9 eV above a gap of about 1.3 eV, with 4 electrons between them for every 60 atoms.", "The crystal comes out as a metal with its U, which suits insulators: a U favours moments, and an order of charges or orbitals that would open a gap can be missed."]}, "run_times": {"this_property": ["HSE06 single point with band energies (60 atoms, 8 k-points, bands at 9 k-points, spin-polarised): 34 min on 32 vCPUs (Intel Xeon).", "PBEsol+U single point (60 atoms, 9 k-points, spin-polarised): 5.1 min on 4 vCPUs (Intel Xeon).", "PBEsol+U search for the lowest filling of the orbitals (60 atoms, 9 k-points, spin-polarised, light settings): 12 min on 16 vCPUs (Intel Xeon).", "PBEsol+U single point (60 atoms, 9 k-points, spin-polarised): 24 s on 4 vCPUs (AMD EPYC).", "HSE06 single point with band energies (60 atoms, 8 k-points, bands at 9 k-points, spin-polarised): 6.8 min on 32 vCPUs (Intel Xeon).", "Together these used 25 vCPU-hours."]}}